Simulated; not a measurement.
{"formula": "RhIrZn2", "space_group": "Fm-3m", "property": "Mössbauer parameters", "of": {"nucleus": "193Ir"}, "method": {"name": "r²SCAN", "program": "dft", "known_error": "In our tests its isomer shifts missed 7 measured ones by 0.12 mm/s on average, of a range of 2.5, but none was in an alloy."}, "notes": ["The parameters are for atoms at rest. They are calculated with harder PAW data than usual. Velocities are for the γ ray of 73 keV.", "The isomer shift is against Ir metal, from the density at the nucleus by a straight line that is fitted to the measured shifts of 7 sites. So few sites make the known error itself unsure, and five of them are complex ions, which we calculated in salts of our own choice.", "The values leave out spin–orbit coupling."], "structure": {"cell": {"a": 5.988}, "sites": [["Rh", "4a", 0, 0, 0], ["Ir", "4b", 0.5, 0.5, 0.5], ["Zn", "8c", 0.25, 0.25, 0.25]], "relaxed_in": "r²SCAN", "starting_structure": "a calculated one from the Alexandria database"}, "values": {"sites": {"Ir": {"isomer_shift_mm_per_s": -1.02, "quadrupole_splitting_mm_per_s": 0}}}, "ground_state": {"method": "r²SCAN", "program": "dft", "energy_above_hull_meV_per_atom": 37, "magnetic_order": "none"}, "notes_on_the_results": {"notes": ["By Löwdin's projections, Ir's d orbitals hold 8.48 electrons. These counts move charge from anions to cations, so they compare only between sites with like neighbours, and to about 0.03 electron."]}, "run_times": {"this_property": ["r²SCAN single point with electric field gradients, 2 runs (4 atoms, 800 eV cutoff): 28 s (19×19×19 k-mesh) and 58 s (26×26×26 k-mesh) on 4 vCPUs (Intel Xeon).", "r²SCAN single point (4 atoms, 16×16×16 k-mesh): 10 s on 4 vCPUs (Intel Xeon).", "Together these used 6.4 vCPU-minutes."]}}